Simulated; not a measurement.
{"formula": "ZnPbP14", "space_group": "Pnma", "property": "effective masses", "method": {"name": "r²SCAN without spin–orbit coupling or phonons, as the bare bands' conductivity masses, averaged over each edge's carriers at 300 K", "program": "The DFT code and BoltzTraP2 26.3.1", "known_error": "In our tests against HSE06 with spin–orbit coupling, r²SCAN's mean masses were 8% off for the electrons of 12 semiconductors and 13% off for the holes of nine, which were mostly too light."}, "notes": ["A carrier's mass is the harmonic mean over directions.", "The distance to the next band is the least at one k-point, among the states within 0.1 eV of the edge.", "The calculated cell is nearly 3 copies of a smaller one. That folds the bands, so the next band can be the same one, brought from another wavevector."], "caution": "The crystal's structure or ground state is in some doubt; see the notes after the results.", "structure": {"cell": {"a": 12.962, "b": 9.836, "c": 10.756}, "sites": [["Zn", "4c", 0.1738, 0.25, -0.0058], ["Pb", "4c", 0.32, 0.25, 0.5869], ["P", "4c", 0.0277, 0.25, 0.8465], ["P", "4c", 0.0932, 0.25, 0.3944], ["P", "4c", 0.3168, 0.25, 0.8489], ["P", "4c", 0.4504, 0.25, 0.2229], ["P", "8d", 0.024, 0.5779, 0.8515], ["P", "8d", 0.0575, 0.0832, 0.7144], ["P", "8d", 0.0864, 0.5778, 0.4097], ["P", "8d", 0.143, 0.055, 0.1248], ["P", "8d", 0.185, 0.079, 0.3208]], "relaxed_in": "r²SCAN", "starting_structure": "a calculated one from the Materials Project"}, "values": {"electron_mass_mₑ": 1.0, "electron_masses_by_direction_mₑ": {"along b": 0.55, "along c": 1.4, "along a": 3.2}, "electron_density_of_states_mass_mₑ": 3.9, "effective_density_of_conduction_states_at_300_K_per_cm3": 1.9e+20, "distance_to_the_next_conduction_band_eV": 0.0, "hole_mass_mₑ": 1.1, "hole_masses_by_direction_mₑ": {"along c": 0.7, "along a": 1.6, "along b": 1.7}, "hole_density_of_states_mass_mₑ": 1.1, "effective_density_of_valence_states_at_300_K_per_cm3": 3.1e+19, "distance_to_the_next_valence_band_eV": 0.07}, "ground_state": {"method": "r²SCAN", "program": "dft", "energy_above_hull_meV_per_atom": 0, "magnetic_order": "none"}, "notes_on_the_results": {"notes": ["The remaining notes are on the crystal's structure and ground state.", "Learned potentials relaxed some other structures of this formula and put them higher, and DFT didn't calculate them, so one may still be lower.", "Spin–orbit coupling narrows the gap in r²SCAN little, if at all. In our tests on such compounds of Pb, Bi or Po, that gap was typically 20 to 30% narrower than HSE06's, which may itself be too wide."]}, "run_times": {"this_property": ["r²SCAN single point with band energies, 6 runs (64 atoms, 8 k-points): from 14 s (bands at 16 k-points) to 5.6 min (bands at 320 k-points) on 16 vCPUs, summing to 14 min.", "BoltzTraP2, band interpolation and Boltzmann transport (64 atoms, 20 bands, 587 irreducible k-points): 8 s on 4 vCPUs (AMD EPYC).", "Together these used 3.6 vCPU-hours."]}}